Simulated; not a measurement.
{"formula": "RbHgSnTe3", "space_group": "Cmcm", "property": "orbital make-up of the electronic states", "method": {"name": "r²SCAN+rVV10, with Löwdin's projections of the states", "program": "our DFT code", "known_error": "In our tests on 61 crystals, our DFT code and VASP agreed within 0.05 eV on a centre and 1 point on a share nine times in ten, but another choice of orbitals often changes a share by 10 to 60% of itself, and typically moves a centre by 0.1 eV, or by 0.3 for an early metal's d and 0.7 for a metal's p."}, "notes": ["Our DFT code projects the states on free atoms' orbitals, made orthogonal by Löwdin's method, and our own script averages over energy, so counts and shares are approximate.", "A shell's centre is the mean energy of the middle 80% of its filled states, over all its element's atoms, and its marks are the means around their 10% and 90% points. Its count includes its share of the bonds, so a formally empty shell has one too.", "Energies are from the Fermi level, and states are counted down to −17 eV. A shell may have gaps between its marks, so its centre is a mean and needn't be a level. Weight in a distant band can pull a mark far out, and the centre too.", "Densities of states are of both spins, and are converged to about 5%, except beside narrow peaks and in dips. Those at the Fermi level are averaged over about 0.1 eV, so beside a steep edge they take in its tail.", "The empty d shell of Rb isn't projected on, though those of Ca, Sr and Ba are. So the other atoms' figures take in part of that weight, and can read up to about a fifth higher than they would beside one of those three.", "The rest of the states lies in shells that aren't named, such as most elements' outer s, or in no orbital, as between the atoms. Most metals' empty p shells aren't projected on, so their neighbours' counts and shares take in part of that weight.", "These states are calculated without spin–orbit coupling, which would split Hg 5d, Rb 4p, Sn 5p and Te 5p."], "values": {"filled_shells": {"Rb 4p": {"electrons_per_atom": 6.0, "centre_eV": -11.44, "lower_mark_eV": -11.7, "upper_mark_eV": -11.0}, "Hg 5d": {"electrons_per_atom": 10.0, "centre_eV": -7.04, "lower_mark_eV": -7.4, "upper_mark_eV": -6.4}, "Sn 5s": {"electrons_per_atom": 1.7, "centre_eV": -6.54, "lower_mark_eV": -10.2, "upper_mark_eV": -1.6}, "Sn 5p": {"electrons_per_atom": 2.1, "centre_eV": null, "lower_mark_eV": null, "upper_mark_eV": -1.6}, "Te 5s": {"electrons_per_atom": 1.8, "centre_eV": -10.79, "lower_mark_eV": -11.8, "upper_mark_eV": -7.1}, "Te 5p": {"electrons_per_atom": 4.6, "centre_eV": -2.02, "lower_mark_eV": -5.2, "upper_mark_eV": -0.6}}, "states_at_the_fermi_level_per_eV_per_atom": 0.4, "mean_states_per_eV_per_atom_in_ranges_from_the_fermi_level": {"−1.5 to 0 eV": 0.78, "−0.3 to 0 eV": 0.39, "0 to 0.3 eV": 0.34, "0 to 1.5 eV": 0.12}, "shares_at_the_fermi_level_percent": {"Te 5p": 69, "Sn 5s": 20, "Sn 5p": 3, "Hg 5d": 1, "the rest": 8}, "states_at_the_fermi_level_per_eV_per_atom_of_its_element": {"Hg 5d": 0.016, "Sn 5s": 0.47, "Sn 5p": 0.079, "Te 5s": 0.003, "Te 5p": 0.55}}, "structure": {"cell": {"a": 4.475, "b": 15.608, "c": 11.797}, "sites": [["Rb", "4c", 0, 0.2538, 0.25], ["Hg", "4c", 0, 0.5598, 0.25], ["Sn", "4a", 0, 0, 0], ["Te", "4c", 0, 0.9428, 0.25], ["Te", "8f", 0, 0.3655, 0.536]], "relaxed_in": "r²SCAN+rVV10", "starting_structure": "a calculated one from the Open Quantum Materials Database"}, "ground_state": {"method": "r²SCAN+rVV10", "program": "our DFT code", "energy_above_hull_meV_per_atom": 50, "magnetic_order": "none"}, "notes_on_the_results": {"notes": ["Part of Sn 5p lies far down, among the s bands, which pull its lower mark down to −11.0 eV, and can pull its centre too, which comes out at −4.00 eV, so neither is given as a value.", "Within 1.5 eV of the Fermi level the density of states, per eV and atom and averaged over about 0.1 eV, is highest (1.19) at −1.00 eV. It stays above half of that from −2.38 to −0.63 eV, which reaches beyond those 1.5 eV. Unaveraged, it is under 0.002, as in a gap or a very light band, from about +0.92 to +1.17 eV."]}, "run_times": {"this_property": ["Our DFT code, r²SCAN+rVV10 single point with density of states (12 atoms, 192 k-points, 1,350-point k-mesh for the density of states): 1.7 min on 16 vCPUs (Intel Xeon)."]}}